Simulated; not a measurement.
{"formula": "Tm2S3", "space_group": "P2_1/m", "property": "effective masses", "method": {"name": "r²SCAN without spin–orbit coupling or phonons, as the bare bands' conductivity masses, averaged over each edge's carriers at 300 K", "program": "Our DFT code and BoltzTraP2 26.3.1", "known_error": "We have no test with 4f electrons in the core, and in our tests against HSE06 with spin–orbit coupling, r²SCAN's mean masses were 8% off for the electrons of 12 semiconductors and 13% off for the holes of nine, which were mostly too light."}, "notes": ["A carrier's mass is the harmonic mean over directions.", "The distance to the next band is the least at one k-point, among the states within 0.1 eV of the edge.", "Real 4f levels, which are left out, can lie within the gap, and then take the place of a band edge.", "The remaining notes are on the crystal's structure and ground state.", "Tm is calculated as trivalent, with its 4f electrons held in the core, so their moment and levels are left out. Its PAW file is pslibrary's, regenerated with an added f projector that was set by agreement with VASP.", "Tm's empty 4f level may really lie below the conduction band, and narrow the gap.", "The gap in r²SCAN is typically 20 to 30% too narrow, by our tests."], "caution": "The crystal's structure or ground state is in some doubt; see the notes after the results.", "values": {"electron_mass_mₑ": 0.61, "electron_masses_by_direction_mₑ": {"along b": 0.31, "at 4° from the normal to the bc plane": 0.78, "at 4° from c": 2.3}, "electron_density_of_states_mass_mₑ": 0.69, "effective_density_of_conduction_states_at_300_K_per_cm3": 1.4e+19, "conduction_bottom_at": "Γ", "distance_to_the_next_conduction_band_eV": 0.11, "hole_mass_mₑ": 1.1, "hole_masses_by_direction_mₑ": {"at 9° from [10−1]": 0.74, "along b": 1.0, "at 21° from [101]": 2.2}, "hole_density_of_states_mass_mₑ": 1.1, "effective_density_of_valence_states_at_300_K_per_cm3": 2.8e+19, "valence_top_at": "Γ", "distance_to_the_next_valence_band_eV": 0.12}, "structure": {"cell": {"a": 10.024, "b": 3.952, "c": 17.429, "beta": 98.64}, "sites": [["Tm", "2e", 0.0128, 0.25, 0.1002], ["Tm", "2e", 0.3112, 0.25, 0.4796], ["Tm", "2e", 0.3124, 0.25, 0.7792], ["Tm", "2e", 0.3759, 0.25, 0.0703], ["Tm", "2e", 0.6699, 0.25, 0.7181], ["Tm", "2e", 0.9516, 0.25, 0.3853], ["S", "2e", 0.1332, 0.25, 0.9693], ["S", "2e", 0.1815, 0.25, 0.319], ["S", "2e", 0.2308, 0.25, 0.6275], ["S", "2e", 0.4475, 0.25, 0.9246], ["S", "2e", 0.4927, 0.25, 0.2323], ["S", "2e", 0.5483, 0.25, 0.576], ["S", "2e", 0.7901, 0.25, 0.8676], ["S", "2e", 0.8624, 0.25, 0.217], ["S", "2e", 0.8843, 0.25, 0.532]], "relaxed_in": "r²SCAN", "starting_structure": "a calculated one from the Materials Project"}, "ground_state": {"method": "r²SCAN", "program": "our DFT code", "energy_above_hull_meV_per_atom": 13, "magnetic_order_without_4f_moments": "none"}, "notes_on_the_results": {"notes": ["The remaining notes are on the crystal's structure and ground state.", "The crystal lies 13 meV per atom above another structure of this formula, a measured one (COD 1537163) in space group Ia-3."]}, "run_times": {"this_property": ["Our DFT code, r²SCAN single point with band energies, 6 runs (30 atoms, 16 k-points): from 10 s (bands at 28 k-points) to 1.7 min (bands at 320 k-points) on 16 vCPUs, summing to 5.8 min.", "BoltzTraP2, band interpolation and Boltzmann transport (30 atoms, 6 bands, 539 irreducible k-points): 10 s on 4 vCPUs (Intel Xeon).", "Together these used 93 vCPU-minutes."]}}